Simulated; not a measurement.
{"formula": "ScCo6Si6", "space_group": "P6/mmm", "property": "electric field gradients and quadrupole couplings", "method": {"name": "r²SCAN", "program": "dft", "known_error": "In our tests on 74 crystals, 83 quadrupole couplings of various elements lay typically 10% from the measured ones, and within 25% four times in five, though small ones can be far off."}, "notes": ["The gradients are for atoms at rest. Vzz is the tensor's principal value of largest size. A coupling is the size of eQVzz/h, for the isotope's tabulated quadrupole moment Q (Stone, IAEA, INDC(NDS)-0833, 2021). A site's number counts its element's sites in the structure's order.", "The remaining notes are on the crystal's structure and ground state.", "r²SCAN puts the magnetic metals Cr, Fe and Co too low in energy beside many of their compounds, so one that has been made can seem unstable, most of all where that element is among its competing phases."], "caution": "Some of these results are doubtful; see the notes after them.", "values": {"sites": {"Sc": {"Vzz_1e21_V_per_m2": -1.36, "asymmetry": 0.0, "Vzz_axis": "along c (towards a neighbouring Si)", "isotope": "45Sc", "quadrupole_coupling_size_MHz": 7.26, "highest_NQR_line_MHz": 1.56}, "Co": {"Vzz_1e21_V_per_m2": -3.05, "asymmetry": 0.29, "isotope": "59Co", "quadrupole_coupling_size_MHz": 31.0, "highest_NQR_line_MHz": 6.58}, "Si1": {"Vzz_1e21_V_per_m2": -4.66, "asymmetry": 0.0}, "Si2": {"Vzz_1e21_V_per_m2": -6.78, "asymmetry": 0.0}, "Si3": {"Vzz_1e21_V_per_m2": -4.94, "asymmetry": 0.0}}}, "structure": {"cell": {"a": 4.844, "c": 7.476}, "sites": [["Sc", "1a", 0, 0, 0], ["Co", "6i", 0.5, 0, 0.2503], ["Si", "2c", "1/3", "2/3", 0], ["Si", "2d", "1/3", "2/3", 0.5], ["Si", "2e", 0, 0, 0.3446]], "relaxed_in": "r²SCAN", "starting_structure": "a guess, made by putting other elements into another crystal's structure, and relaxing or resizing it with learned potentials"}, "ground_state": {"method": "r²SCAN", "program": "dft", "energy_above_hull_meV_per_atom": 101, "magnetic_order": "none"}, "notes_on_the_results": {"notes": ["At Co, Si1, Si2 and Si3, a coarser mesh of k-points may change the gradient by up to a quarter, or by 0.04 × 10²¹ V/m² where it is small."]}, "run_times": {"this_property": ["r²SCAN single point with electric field gradients (13 atoms, 1,521 k-points): 14 s on 16 vCPUs (Intel Xeon).", "r²SCAN single point with electric field gradients (13 atoms, 700 k-points): 26 s on 4 vCPUs (Intel Xeon).", "Together these used 5.5 vCPU-minutes."]}}